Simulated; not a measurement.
{"formula": "Ti3In", "space_group": "I4/mmm", "property": "magnetic moments under pressure", "method": {"name": "r²SCAN, from cells of slightly less and more volume with the shape and atoms relaxed, at 0 K", "program": "dft", "known_error": "In our tests of r²SCAN on three strongly magnetic metals, the net moment's fall with pressure was within 12% of the measured one in two of them, but three times too small in YFe₂, and in 29 crystals whose d ln m/d ln V was 1 or more, another meta-GGA found no magnetic order in half, and typically differed by a factor of two in the rest."}, "notes": ["The remaining notes are on the crystal's structure and ground state.", "r²SCAN can give a metal moments that are too large, or that the real one lacks, and can choose the wrong order."], "caution": "The crystal's structure or ground state is in some doubt; see the notes after the results.", "structure": {"cell": {"a": 4.066, "c": 8.83}, "sites": [["Ti", "2a", 0, 0, 0], ["Ti", "4d", 0, 0.5, 0.25], ["In", "2b", 0, 0, 0.5]], "relaxed_in": "r²SCAN", "starting_structure": "a calculated one from the Open Quantum Materials Database"}, "values": {"log_moment_slope_with_log_volume": 2.53, "hydrostatic_bulk_modulus_GPa": 105}, "ground_state": {"method": "r²SCAN", "program": "dft", "energy_above_hull_meV_per_atom": 0, "magnetic_order": "antiferromagnetic"}, "notes_on_the_results": {"notes": ["With 2% less and more volume (steps of 0.02 in ln V), and the shape and atoms relaxed, in the same magnetic order, the pressure changes by +2.19 and −2.01 GPa, which is a bulk modulus of 105 GPa. Each 1% of volume changes a by 0.32% and c by 0.37%.", "The integral of the spin density's size, which is 0.65 μB per atom, changes by −5.09% when squeezed and by +5.02% when stretched, so d ln m/d ln V is 2.53.", "The remaining notes are on the crystal's structure and ground state.", "In its magnetic order, a distortion strains the crystal by up to 1.5% and shifts atoms by up to 0.02 Å, which is averaged out in the structure that is given."]}, "run_times": {"this_property": ["r²SCAN relaxation in a fixed cell, 9 runs (8 atoms, 576 k-points, spin-polarised): from 19 s (1 step) to 43 s (4 steps) on 16 vCPUs (Intel Xeon), summing to 4.3 min."]}}